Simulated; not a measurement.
{"formula": "Na2ScNpTe4", "space_group": "P2/m", "property": "orbital make-up of the electronic states", "method": {"name": "r²SCAN+rVV10, with Löwdin's projections of the states", "program": "our DFT code", "known_error": "In our tests on 61 crystals, our DFT code and VASP agreed within 0.05 eV on a centre and 1 point on a share nine times in ten, but another choice of orbitals often changes a share by 10 to 60% of itself, and typically moves a centre by 0.1 eV, or by 0.3 for an early metal's d and 0.7 for a metal's p."}, "notes": ["Our DFT code projects the states on free atoms' orbitals, made orthogonal by Löwdin's method, and our own script averages over energy, so counts and shares are approximate.", "A shell's centre is the mean energy of the middle 80% of its filled states, over all its element's atoms, and its marks are the means around their 10% and 90% points. Its count includes its share of the bonds, so a formally empty shell has one too.", "Energies are from the valence-band top, and states are counted down to −12 eV, or −17 for Sc 3d, Np 6d, Te 5s and Te 5p. A shell may have gaps between its marks, so its centre is a mean and needn't be a level. Weight in a distant band can pull a mark far out, and the centre too.", "In reality the 5f states of Np are much changed by spin–orbit coupling and by correlation, which are left out, so their figures are only a rough guide.", "The shares of the highest filled and the lowest empty state are means over any states that are degenerate with them. Those within 0.3 eV can differ, since a flatter band nearby can outweigh that state.", "The rest of the states lies in shells that aren't named, such as most elements' outer s, or in no orbital, as between the atoms. Most metals' empty p shells aren't projected on, so their neighbours' counts and shares take in part of that weight.", "The d shells of Sc and Np are wide enough to take in part of the neighbours' states, so their weight in the filled states can be too high.", "These states are calculated without spin–orbit coupling, which would split Te 5p, and could mix or swap the make-up of the band edges.", "The remaining notes are on the crystal's structure and ground state.", "A partly filled 5f shell has several states in r²SCAN, and a calculation can end in one that is up to 0.1 eV per atom above the lowest, with another gap and another ranking of the magnetic orders.", "The ground state's moments on neptunium are the spins alone, without the orbital moments that spin–orbit coupling brings. The real moments on neptunium, and their order, may be quite different, or they may vanish.", "The ground state's two gaps alone don't show whether spin–orbit coupling has inverted the bands.", "With moments on an open 5f shell, the gap in r²SCAN+rVV10 was typically one to two thirds of HSE06's in our tests, both without spin–orbit coupling, which may narrow them.", "With spin–orbit coupling a gap in r²SCAN+rVV10 is usually too narrow, unless the bands are inverted, so it needn't be nearer the real one than the gap without.", "r²SCAN+rVV10 can choose the wrong magnetic order, or give one to a crystal that really has none."], "structure": {"cell": {"a": 7.57, "b": 4.369, "c": 7.824, "beta": 108.81}, "sites": [["Na", "1a", 0, 0, 0], ["Na", "1e", 0.5, 0.5, 0], ["Sc", "1f", 0, 0.5, 0.5], ["Np", "1g", 0.5, 0, 0.5], ["Te", "2m", 0.2279, 0, 0.7279], ["Te", "2n", 0.2386, 0.5, 0.2636]], "relaxed_in": "r²SCAN+rVV10", "starting_structure": "a calculated one from the Alexandria database"}, "values": {"filled_shells": {"Sc 3d": {"electrons_per_atom": 1.6, "centre_eV": -2.4, "lower_mark_eV": null, "upper_mark_eV": -1.4}, "Np 6d": {"electrons_per_atom": 2.0, "centre_eV": null, "lower_mark_eV": null, "upper_mark_eV": -1.6}, "Np 5f": {"electrons_per_atom": 4.2, "centre_eV": -0.56, "lower_mark_eV": -1.6, "upper_mark_eV": -0.2}, "Te 5s": {"electrons_per_atom": 1.7, "centre_eV": -10.77, "lower_mark_eV": -11.2, "upper_mark_eV": -10.0}, "Te 5p": {"electrons_per_atom": 4.8, "centre_eV": -2.37, "lower_mark_eV": -3.7, "upper_mark_eV": -1.2}}, "shares_within_0.3_eV_of_the_valence_band_top_percent": {"Np 5f": 69, "Te 5p": 26, "Sc 3d": 3, "Np 6d": 1, "the rest": 1}, "shares_within_0.3_eV_of_the_conduction_band_bottom_percent": {"Sc 3d": 63, "Np 6d": 19, "Te 5p": 6, "Np 5f": 4, "the rest": 8}, "shares_of_the_highest_filled_state_percent": {"Np 5f": 52, "Te 5p": 45, "Sc 3d": 2, "the rest": 1}, "shares_of_the_lowest_empty_state_percent": {"Sc 3d": 64, "Np 6d": 22, "Te 5p": 5, "the rest": 9}}, "ground_state": {"method": "r²SCAN+rVV10", "program": "our DFT code", "energy_above_hull_meV_per_atom": 17, "magnetic_order": "antiferromagnetic"}, "notes_on_the_results": {"notes": ["Part of Np 6d lies far down, among the s bands, which pull its lower mark down to −10.8 eV, and can pull its centre too, which comes out at −3.52 eV, so neither is given as a value.", "Part of Sc 3d lies far down, among the s bands, which pull its lower mark down to −6.5 eV, so that isn't given as a value."]}, "run_times": {"this_property": ["Our DFT code, r²SCAN+rVV10 single point with density of states (16 atoms, 4×4×4 k-mesh, 8×8×8 k-mesh for the density of states, spin-polarised): 2.0 min on 16 vCPUs (AMD EPYC)."]}}